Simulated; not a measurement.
{"formula": "Sr3Cu2Sc2O5S2", "space_group": "I4/mmm", "property": "relaxed structure and ground state", "method": {"name": "LAK", "program": "VASP 6.6.1", "in_general": "The crystal is relaxed with density functional theory in VASP, a plane-wave PAW code, using LAK, a meta-GGA functional, with spin. DFT starts from a learned potential's guess (PET-MAD or PET-OMat) where that lies near the starting structure, and from the starting structure too where the guess goes far. A few collinear magnetic orders are tried wherever a moment survives, and the relaxation keeps the starting symmetry unless such an order lowers it. All this is at 0 K, for perfectly ordered crystals, without zero-point energy, spin–orbit coupling, a Hubbard U or long-range dispersion forces. VASP gives the energies, forces and stresses, and our own optimiser moves the atoms and the cell, with the stress corrected for the finite cutoff."}, "values": {"volume_Å3_per_atom": 15.81, "density_g_per_cm3": 4.68, "formation_energy_eV_per_atom": -2.637, "band_gap_eV": 2.3, "least_direct_gap_eV": 2.3, "magnetic_order": "none"}, "structure": {"cell": {"a": 4.098, "c": 26.357}, "sites": [["Sr", "2a", 0, 0, 0], ["Sr", "4e", 0, 0, 0.1438], ["Cu", "4d", 0, 0.5, 0.25], ["Sc", "4e", 0, 0, 0.4246], ["O", "2b", 0, 0, 0.5], ["O", "8g", 0, 0.5, 0.0856], ["S", "4e", 0, 0, 0.3019]], "relaxed_in": "LAK", "starting_structure": "a measured one from the Crystallography Open Database", "before_relaxation": {"space_group": "I4/mmm", "cell": {"a": 4.076, "c": 25.985}, "sites": [["Sr", "2a", 0, 0, 0], ["Sr", "4e", 0, 0, 0.1431], ["Cu", "4d", 0, 0.5, 0.25], ["Sc", "4e", 0, 0, 0.427], ["O", "2b", 0, 0, 0.5], ["O", "8g", 0, 0.5, 0.087], ["S", "4e", 0, 0, 0.305]]}}, "measured": ["Measured at an unlisted temperature: a = 4.076 Å and c = 25.985 Å (Otzschi et al., Journal of Low Temperature Physics 117, 729, 1999; COD 1521707). The relaxed volume is 2.5% larger. In the measured cell, the relaxed fractional coordinates put every atom within 0.09 Å of its measured place."], "notes_on_the_results": {"notes": ["Relaxed Sr₃Cu₂Sc₂O₅S₂: space group I4/mmm, 14 atoms in the primitive cell, 15.81 Å³ per atom, 4.68 g/cm³", "Neighbours: Sr1 has 12 O (4 at 2.90 and 8 at 3.05 Å) [SrO₁₂ cuboctahedron]. Sr2 has 4 O at 2.56 Å and 4 S at 3.23 Å. Cu has 4 S at 2.46 Å and 4 Cu at 2.90 Å [CuS₄ tetrahedron]. Sc has 5 O (1 at 1.99 and 4 at 2.07 Å) and 1 S at 3.24 Å [ScO₅ square pyramid]. O1 has 2 Sc at 1.99 Å (180° apart) and 4 Sr at 2.90 Å. O2 has 2 Sc at 2.07 Å (165° apart) and 4 Sr (2 at 2.56 and 2 at 3.05 Å). S has 4 Cu at 2.46 Å, 4 Sr at 3.23 Å and 1 Sc at 3.24 Å. The shortest Sr–Sc distance is 3.41 Å, Sr–Cu 3.47 Å, Sr–Sr 3.79 Å and Sc–Sc 3.97 Å.", "Formation energy: −2.637 eV per atom, from fcc Sr (space group Fm-3m), fcc Cu (space group Fm-3m), hcp Sc (space group P6_3/mmc, ferromagnetic in LAK, unlike the real metal), O₂ molecules and orthorhombic S₈ (space group Fddd).", "Magnetism: no moments survive from a start with parallel spins.", "Band gap (LAK): 2.30 eV, direct, at Γ."]}, "run_times": {"this_calculation": ["VASP, LAK single point, 2 runs (14 atoms): 3.3 min (25 k-points, spin-polarised, light settings) and 5.2 min (100 k-points) on 4 vCPUs (AMD EPYC).", "The learned potential PET-OMat, finite-difference Hessian to precondition DFT's relaxation (14 atoms): 8 s on 4 vCPUs (Intel Xeon).", "VASP, LAK relaxation (14 atoms, 25 k-points, 4 steps): 7.7 min on 4 vCPUs (AMD EPYC).", "VASP, LAK single point with band energies (14 atoms, 49 k-points, bands at 47 k-points): 10 min on 4 vCPUs (AMD EPYC).", "Together these used 1.8 vCPU-hours."]}}